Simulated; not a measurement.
{"formula": "SrLaMnTiO6", "space_group": "P1", "property": "orbital make-up of the electronic states", "method": {"name": "r²SCAN+U (U = 1.7 eV on Mn and 1.4 eV on Ti), with Löwdin's projections of the states", "program": "our DFT code", "known_error": "In our tests on eleven compounds of Cr to Ni, VASP's U, which acts on other orbitals than our DFT code's, gave the d states 1 to 9 points more of the valence edge, in one made the lowest empty state another band's, and moved the d states' centre up by up to 0.4 eV and the anion's p down by up to 0.6 in the five where those were compared, while another choice of orbitals often changes a share by 10 to 60% of itself."}, "notes": ["Our DFT code projects the states on free atoms' orbitals, made orthogonal by Löwdin's method, and our own script averages over energy, so counts and shares are approximate.", "A shell's centre is the mean energy of the middle 80% of its filled states, over all its element's atoms, and its marks are the means around their 10% and 90% points. Its count includes its share of the bonds, so a formally empty shell has one too.", "What a shell has below the lowest energy that is counted, as in the 2s bands of N, O and F, is left out, so its count can be short.", "Energies are from the valence-band top, and states are counted down to −12 eV. A shell may have gaps between its marks, so its centre is a mean and needn't be a level. Weight in a distant band can pull a mark far out, and the centre too.", "The U lowers the filled states of the shell that it acts on and raises the empty ones, so these figures depend on its size.", "The shares of the highest filled and the lowest empty state are means over any states that are degenerate with them. Those within 0.3 eV can differ, since a flatter band nearby can outweigh that state.", "The rest of the states lies in shells that aren't named, such as most elements' outer s, or in no orbital, as between the atoms. Most metals' empty p shells aren't projected on, so their neighbours' counts and shares take in part of that weight.", "The empty d shell of Sr is projected on for the shares, and not for the counts.", "The d shells of Sr and La are wide enough to take in part of the neighbours' states, so their weight in the filled states can be too high.", "The f shell of La is empty in the free atom, so its count is mixed in from other states, and its weight in the filled states depends much on the projection.", "The remaining notes are on the crystal's structure and ground state.", "In our tests on oxides, the gap in r²SCAN with a U missed measured ones by 0.5 eV on average, and was about as often too wide as too narrow.", "r²SCAN+U can choose the wrong magnetic order, or give one to a crystal that really has none."], "caution": "The crystal's structure or ground state is in some doubt; see the notes after the results.", "structure": {"cell": {"a": 5.51, "b": 5.565, "c": 9.524, "alpha": 74.13, "beta": 74.12, "gamma": 60.84}, "sites": [["Sr", "1a", 0, 0, 0], ["Sr", "1a", 0.48, 0.5223, 0.5074], ["La", "1a", 0.2245, 0.2864, 0.2574], ["La", "1a", 0.7437, 0.7652, 0.7489], ["Mn", "1a", 0.1121, 0.1421, 0.6286], ["Mn", "1a", 0.6139, 0.6399, 0.1277], ["Ti", "1a", 0.3683, 0.3757, 0.8817], ["Ti", "1a", 0.8541, 0.9074, 0.3762], ["O", "1a", 0.0079, 0.5422, 0.4854], ["O", "1a", 0.0327, 0.4214, 0.0088], ["O", "1a", 0.2063, 0.7344, 0.7673], ["O", "1a", 0.1993, 0.8706, 0.2539], ["O", "1a", 0.3062, 0.2161, 0.7406], ["O", "1a", 0.4576, 0.5111, 0.0215], ["O", "1a", 0.4634, 0.987, 0.4959], ["O", "1a", 0.5641, 0.9666, 0.9779], ["O", "1a", 0.6622, 0.3074, 0.2726], ["O", "1a", 0.7587, 0.3141, 0.7579], ["O", "1a", 0.7765, 0.7592, 0.2369], ["O", "1a", 0.923, 0.0478, 0.5225]], "relaxed_in": "r²SCAN+U (U = 1.7 eV on Mn and 1.4 eV on Ti)", "starting_structure": "a calculated one from the Alexandria database"}, "values": {"filled_shells": {"La 5d": {"electrons_per_atom": 1.1, "centre_eV": -3.8, "lower_mark_eV": -5.4, "upper_mark_eV": -2.0}, "La 4f": {"electrons_per_atom": 0.2, "centre_eV": -2.84, "lower_mark_eV": -4.7, "upper_mark_eV": -1.6}, "Mn 3d": {"electrons_per_atom": 4.9, "centre_eV": -3.92, "lower_mark_eV": -5.7, "upper_mark_eV": -1.0}, "Ti 3d": {"electrons_per_atom": 1.9, "centre_eV": -4.24, "lower_mark_eV": -5.5, "upper_mark_eV": -2.4}, "O 2p": {"electrons_per_atom": 5.0, "centre_eV": -3.29, "lower_mark_eV": -5.3, "upper_mark_eV": -1.6}}, "shares_within_0.3_eV_of_the_valence_band_top_percent": {"O 2p": 47, "Mn 3d": 42, "Ti 3d": 5, "the rest": 6}, "shares_within_0.3_eV_of_the_conduction_band_bottom_percent": {"Mn 3d": 51, "O 2p": 27, "Ti 3d": 13, "La 5d": 1, "La 4f": 1, "the rest": 8}, "shares_of_the_highest_filled_state_percent": {"O 2p": 50, "Mn 3d": 41, "Ti 3d": 4, "the rest": 5}, "shares_of_the_lowest_empty_state_percent": {"Mn 3d": 51, "O 2p": 23, "Ti 3d": 16, "La 5d": 1, "La 4f": 1, "the rest": 8}}, "ground_state": {"method": "r²SCAN+U", "program": "our DFT code", "energy_above_hull_meV_per_atom": 22, "magnetic_order": "antiferromagnetic"}, "notes_on_the_results": {"notes": ["The remaining notes are on the crystal's structure and ground state.", "Another structure of this formula, one from the Materials Project in space group P2/c, lies 12 meV per atom below the crystal.", "The electrons with a U may settle in several states, and this is the lowest that a search found in this cell."]}, "run_times": {"this_property": ["Our DFT code, r²SCAN+U single point with density of states, 2 runs (40 atoms, 45 k-points, 360-point k-mesh for the density of states, spin-polarised): 15 to 16 min each on 16 vCPUs (AMD EPYC).", "Of these, the runs added for the analysis of the shells (methods run: r²SCAN+U) used 4.2 vCPU-hours.", "Of these, the runs added for the analysis of the band edges (methods run: r²SCAN+U) used 3.9 vCPU-hours.", "A calculation may also rest on runs that weren't added for it."]}}